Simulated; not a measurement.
{"formula": "Cs2PaNpSe4", "space_group": "P2/m", "property": "altermagnetism and spin splitting", "method": {"name": "r²SCAN+rVV10", "program": "dft", "known_error": "Its classing of a given order agreed with a second analysis for all 137 antiferromagnets in our tests, so it is as sure as the calculated order and structure."}, "notes": ["These values belong to the calculated collinear order, which may well not be the real one, and another order would have others.", "The values leave out spin–orbit coupling.", "The remaining notes are on the crystal's structure and ground state.", "Few compounds of Pa have been made, so a missing competing phase is likelier than usual.", "A partly filled 5f shell has several states in r²SCAN, and a calculation can end in one that is up to 0.1 eV per atom above the lowest, with another gap and another ranking of the magnetic orders.", "The moments on protactinium and neptunium are the spins alone, without the orbital moment, which opposes the spin and is usually as large or larger. The real moments on protactinium and neptunium, and their order, may be quite different, or they may vanish.", "r²SCAN puts the filled 5f levels of protactinium and neptunium too high and the empty ones too low, which can close a gap.", "r²SCAN+rVV10 can give a metal moments that are too large, or that the real one lacks, and can choose the wrong order."], "caution": "The crystal's structure or ground state is in some doubt; see the notes after the results.", "structure": {"cell": {"a": 7.409, "b": 4.227, "c": 8.755, "beta": 105.91}, "sites": [["Cs", "1a", 0, 0, 0], ["Cs", "1e", 0.5, 0.5, 0], ["Pa", "1f", 0, 0.5, 0.5], ["Np", "1g", 0.5, 0, 0.5], ["Se", "2m", 0.2282, 0, 0.6927], ["Se", "2n", 0.2631, 0.5, 0.3072]], "relaxed_in": "r²SCAN+rVV10", "starting_structure": "a calculated one from the Alexandria database"}, "values": {"is_altermagnet": false, "largest_spin_moment_within_a_sphere_μB": 3.81}, "ground_state": {"method": "r²SCAN+rVV10", "program": "dft", "energy_above_hull_meV_per_atom": 9, "magnetic_order": "antiferromagnetic", "kind_of_order_is_decided_in_this_method": false}, "notes_on_the_results": {"notes": ["In the calculated order, spins are parallel out to 8.53 Å, and opposed in all of the Np–Np pairs at 8.76 Å and in all of the Pa–Pa pairs at 8.76 Å. The real crystal's pattern can be another.", "It isn't an altermagnet, since a translation takes one spin's atoms to the other's, which makes the two spins' bands the same at every k-point. None of the orders that were searched is one.", "The remaining notes are on the crystal's structure and ground state.", "The magnetic order is undecided, since the lowest states are too close to rank with confidence.", "Spin–orbit coupling takes the ground state's density of states at the Fermi level from 0.34 to 0.45 per eV per atom."]}}